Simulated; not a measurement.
{"formula": "Li3Sb", "space_group": "P6_3/mmc", "property": "dielectric response", "method": {"name": "r²SCAN perturbation theory, at 0 K", "program": "dft", "known_error": "In our tests against measurements, in r²SCAN, electronic permittivities of main-group and closed-shell compounds were typically 4% too high (65 crystals), and static ones under 20 were 4% off (85, mostly measured at room temperature)."}, "notes": ["In our tests on crystals that have gaps under 1.5 eV and no Pb or Bi, the electronic permittivity was up to 40% off.", "The indices and the reflectance, at normal incidence, hold well below the gap and above the vibrations, and the polarisability is by Clausius and Mossotti's relation. A single permittivity is a mean over directions, and the single index and the reflectance follow from the mean electronic permittivity. The principal indices are listed lowest first, and the birefringence is their spread.", "Tensors have x along a and y in the plane of a and b, and a Born tensor is that of the atom at its site's listed position, with a row for each direction of the field. An element's sites are numbered in the structure's order.", "The listed frequencies are harmonic, at Γ and transverse, with each degenerate set given once. Stability away from Γ wasn't calculated.", "The values leave out spin–orbit coupling.", "The remaining notes are on the crystal's structure and ground state.", "With spin–orbit coupling a gap in r²SCAN is usually too narrow, so it needn't be nearer the real one than the gap without."], "caution": "Some of these results are doubtful; see the notes after them.", "values": {"static_permittivity": 11.5, "electronic_permittivity": 7.17, "ionic_permittivity": 4.31, "refractive_index": 2.68, "principal_refractive_indices": [2.641, 2.696, 2.696], "birefringence": 0.055, "reflectance_below_the_gap": 0.208, "electronic_polarisability_Å3_per_formula_unit": 12.7, "static_permittivity_tensor": [[11.7, 0, 0], [0, 11.7, 0], [0, 0, 11.1]], "electronic_permittivity_tensor": [[7.27, 0, 0], [0, 7.27, 0], [0, 0, 6.98]], "born_charges_e": [{"site": "Li1", "mean": 0.8, "tensor": [[1.03, 0, 0], [0, 1.03, 0], [0, 0, 0.33]]}, {"site": "Li2", "mean": 0.89, "tensor": [[0.81, 0, 0], [0, 0.81, 0], [0, 0, 1.06]]}, {"site": "Sb", "mean": -2.59, "tensor": [[-2.66, 0, 0], [0, -2.66, 0], [0, 0, -2.46]]}], "infrared_active_frequencies_cm-1": [142, 216, 277, 396], "permittivity_that_each_adds": [0.45, 2.66, 0.94, 0.27], "other_optical_frequencies_cm-1": [58, 106, 162, 194, 260, 262, 303, 394, 397, 427], "highest_polar_longitudinal_frequency_cm-1": 410}, "structure": {"cell": {"a": 4.679, "c": 8.329}, "sites": [["Li", "2b", 0, 0, 0.25], ["Li", "4f", "1/3", "2/3", 0.5877], ["Sb", "2c", "1/3", "2/3", 0.25]], "relaxed_in": "r²SCAN", "starting_structure": "a measured one from the Crystallography Open Database"}, "ground_state": {"method": "r²SCAN", "program": "dft", "energy_above_hull_meV_per_atom": 0, "magnetic_order": "none"}, "notes_on_the_results": {"notes": ["The k-mesh may be coarse for the vibrations. It wasn't refined further, since a small error in their forces would change the static permittivity by under 4%.", "Of the 4.31 that the ions add to the mean permittivity, 2.66 comes from the vibration at 216 cm⁻¹ (kinetic energy 88% Li and 12% Sb), 0.94 from that at 277 cm⁻¹ (92% Li) and 0.45 from that at 142 cm⁻¹ (94% Li). The polar vibrations' mean frequency, weighted by what each adds and taken over inverse squares, is 215 cm⁻¹.", "The lowest optical vibration's kinetic energy is 93% Sb, and the highest one's 100% Li.", "The structure's symmetry forbids piezoelectricity.", "The remaining notes are on the crystal's structure and ground state.", "Without spin–orbit coupling, a narrow gap in r²SCAN of a compound of Sb, Te, Hg or Tl can be too wide as well as too narrow."]}, "run_times": {"this_property": ["r²SCAN DFPT Γ-point phonons, permittivity and Born charges with their ground state (8 atoms, 144 k-points, 320-point k-mesh for the density and further k-points of its own for the field's response): 17 s on 16 vCPUs (AMD EPYC)."]}}